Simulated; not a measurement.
{"formula": "SrLa2YRu", "space_group": "P4/mmm", "property": "Mössbauer parameters", "of": {"nucleus": "99Ru"}, "method": {"name": "r²SCAN", "program": "dft", "known_error": "In our tests its isomer shifts missed 11 measured ones by 0.06 mm/s on average, of a range of 1.9."}, "notes": ["The parameters are for atoms at rest. Velocities are for the γ ray of 89.4 keV. The coupling is eQVzz, for the excited level's tabulated quadrupole moment Q of +231 mb (Stone, IAEA, INDC(NDS)-0833, 2021).", "The isomer shift is against Ru metal, from the density at the nucleus by a straight line that is fitted to the measured shifts of 11 sites. Four of those are complex ions, which we calculated in salts of our own choice. We haven't compared this nucleus's calculated couplings with measured ones."], "values": {"sites": {"Ru": {"isomer_shift_mm_per_s": 0.3, "quadrupole_coupling_mm_per_s": -0.31, "Vzz_1e21_V_per_m2": -3.97, "asymmetry": 0, "Vzz_axis": "along c (towards a neighbouring Y)"}}}, "structure": {"cell": {"a": 5.62, "c": 5.69}, "sites": [["Sr", "1a", 0, 0, 0], ["La", "2e", 0, 0.5, 0.5], ["Y", "1c", 0.5, 0.5, 0], ["Ru", "1d", 0.5, 0.5, 0.5]], "relaxed_in": "r²SCAN", "starting_structure": "a calculated one from the Alexandria database"}, "ground_state": {"method": "r²SCAN", "program": "dft", "energy_above_hull_meV_per_atom": 79, "magnetic_order": "none"}, "notes_on_the_results": {"notes": ["By Löwdin's projections, Ru's d orbitals hold 7.58 electrons, and dxy + dx²−y² − (dxz + dyz)/2 − dz² is −0.03, with z along the axis of Vzz. These counts move charge from anions to cations, so they compare only between sites with like neighbours, and to about 0.03 electron. A positive imbalance makes Vzz more positive, but uneven p orbitals, which aren't counted, often outweigh it."]}, "run_times": {"this_property": ["r²SCAN single point with electric field gradients, 2 runs (5 atoms): 20 s (1,008 k-points) and 30 s (2,178 k-points) on 4 vCPUs (AMD EPYC).", "r²SCAN single point (5 atoms, 490 k-points): 18 s on 4 vCPUs (AMD EPYC).", "Together these used 4.5 vCPU-minutes."]}}